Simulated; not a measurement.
{"formula": "MnTi(SO4)3", "space_group": "R3c", "property": "orbital make-up of the electronic states", "method": {"name": "r²SCAN+U (U = 1.7 eV on Mn and 1.4 eV on Ti), with Löwdin's projections of the states", "program": "our DFT code", "known_error": "In our tests on eleven compounds of Cr to Ni, VASP's U, which acts on other orbitals than our DFT code's, gave the d states 1 to 9 points more of the valence edge, in one made the lowest empty state another band's, and moved the d states' centre up by up to 0.4 eV and the anion's p down by up to 0.6 in the five where those were compared, while another choice of orbitals often changes a share by 10 to 60% of itself."}, "notes": ["Our DFT code projects the states on free atoms' orbitals, made orthogonal by Löwdin's method, and our own script averages over energy, so counts and shares are approximate.", "A shell's centre is the mean energy of the middle 80% of its filled states, over all its element's atoms, and its marks are the means around their 10% and 90% points. Its count includes its share of the bonds, so a formally empty shell has one too.", "What a shell has below the lowest energy that is counted, as in the 2s bands of N, O and F, is left out, so its count can be short.", "Energies are from the valence-band top, and states are counted down to −12 eV. A shell may have gaps between its marks, so its centre is a mean and needn't be a level. Weight in a distant band can pull a mark far out, and the centre too.", "The U lowers the filled states of the shell that it acts on and raises the empty ones, so these figures depend on its size.", "The shares of the highest filled and the lowest empty state are means over any states that are degenerate with them. Those within 0.3 eV can differ, since a flatter band nearby can outweigh that state.", "The rest of the states lies in shells that aren't named, such as most elements' outer s, or in no orbital, as between the atoms. Most metals' empty p shells aren't projected on, so their neighbours' counts and shares take in part of that weight.", "The remaining notes are on the crystal's structure and ground state.", "In our tests on oxides of divalent Mn or Ni, the gap in r²SCAN with a U was mostly too narrow, by up to 1.8 eV.", "r²SCAN+U can choose the wrong magnetic order, or give one to a crystal that really has none."], "values": {"filled_shells": {"Mn 3d": {"electrons_per_atom": 5.1, "centre_eV": -1.56, "lower_mark_eV": -4.8, "upper_mark_eV": 0.0}, "Ti 3d": {"electrons_per_atom": 1.9, "centre_eV": -5.17, "lower_mark_eV": -9.7, "upper_mark_eV": -2.0}, "S 3p": {"electrons_per_atom": 1.2, "centre_eV": -7.26, "lower_mark_eV": -8.3, "upper_mark_eV": -3.9}, "O 2p": {"electrons_per_atom": 4.9, "centre_eV": -4.04, "lower_mark_eV": -8.2, "upper_mark_eV": -1.4}}, "shares_within_0.3_eV_of_the_valence_band_top_percent": {"Mn 3d": 57, "O 2p": 37, "S 3p": 1, "Ti 3d": 1, "the rest": 5}, "shares_within_0.3_eV_of_the_conduction_band_bottom_percent": {"Ti 3d": 80, "O 2p": 15, "S 3p": 1, "the rest": 3}, "shares_of_the_highest_filled_state_percent": {"Mn 3d": 57, "O 2p": 38, "S 3p": 1, "the rest": 4}, "shares_of_the_lowest_empty_state_percent": {"Ti 3d": 82, "O 2p": 12, "S 3p": 2, "the rest": 4}}, "structure": {"cell": {"a": 8.246, "c": 23.972}, "sites": [["Mn", "6a", 0, 0, 0.0097], ["Ti", "6a", 0, 0, 0.2057], ["S", "18b", 0.054, 0.3718, 0.2761], ["O", "18b", 0.039, 0.2352, 0.9616], ["O", "18b", 0.0778, 0.229, 0.5675], ["O", "18b", 0.0808, 0.2175, 0.2531], ["O", "18b", 0.1873, 0.446, 0.3249]], "relaxed_in": "r²SCAN+U (U = 1.7 eV on Mn and 1.4 eV on Ti)", "starting_structure": "a guess, made by putting other elements into another crystal's structure, and relaxing or resizing it with learned potentials"}, "ground_state": {"method": "r²SCAN+U", "program": "our DFT code", "energy_above_hull_meV_per_atom": 0, "magnetic_order": "antiferromagnetic"}, "run_times": {"this_property": ["Our DFT code, r²SCAN+U single point with density of states (34 atoms, 4×4×4 k-mesh, 8×8×8 k-mesh for the density of states, spin-polarised): 2.9 min on 16 vCPUs (AMD EPYC)."]}}